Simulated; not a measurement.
{"formula": "TlPaCl6", "space_group": "C2/m", "property": "spin–orbit splittings at the band edges", "method": {"name": "r²SCAN with spin–orbit coupling", "program": "dft", "known_error": "In our tests on 11 semiconductors with no atom heavier than tellurium, r²SCAN's split-off energies were typically 5% under the measured ones (in Carrier and Wei, arXiv:cond-mat/0403409), while its gaps are usually too narrow, and its spin splittings have had only one test against measurement (Sakano et al., arXiv:1205.3005)."}, "notes": ["The bands, and so the gap, were made self-consistent with spin–orbit coupling, with no atom moved.", "The crystal has an inversion, which with time reversal keeps every level twofold, so no band's spins are split.", "The remaining notes are on the crystal's structure and ground state.", "Few compounds of Pa have been made, so a missing competing phase is likelier than usual.", "Where empty 5f levels set the gap, that in r²SCAN+rVV10 can be far narrower than a hybrid functional's, and we haven't tested it against measurement.", "With spin–orbit coupling a gap in r²SCAN+rVV10 is usually too narrow, so it needn't be nearer the real one than the gap without."], "caution": "The crystal's structure or ground state is in some doubt; see the notes after the results.", "structure": {"cell": {"a": 8.029, "b": 9.856, "c": 6.275, "beta": 103.24}, "sites": [["Tl", "2a", 0, 0, 0], ["Pa", "2d", 0, 0.5, 0.5], ["Cl", "4i", 0.2117, 0, 0.6044], ["Cl", "8j", 0.1144, 0.3198, 0.7869]], "relaxed_in": "r²SCAN+rVV10", "starting_structure": "a calculated one from the Alexandria database"}, "values": {"r²SCAN_gap_without_the_coupling_eV": 2.61, "r²SCAN_gap_with_the_coupling_eV": 2.44, "valence_top_at": "Γ", "conduction_bottom_at": "Γ", "valence_spin_splitting_meV": 0, "valence_spin_splitting_coefficient_α_eV_Å": 0, "conduction_spin_splitting_meV": 0, "conduction_spin_splitting_coefficient_α_eV_Å": 0}, "ground_state": {"method": "r²SCAN+rVV10", "program": "dft", "energy_above_hull_meV_per_atom": 0, "magnetic_order": "none"}, "notes_on_the_results": {"notes": ["Without the coupling, neither edge is a threefold level that lies clear of the other bands, so no split-off energy is given.", "The remaining notes are on the crystal's structure and ground state.", "The crystal's relaxation moved far from the starting structure.", "The crystal's strongest bonds, judged by their lengths, formed layers before its relaxation, and now form a three-dimensional network."]}, "run_times": {"this_property": ["r²SCAN single point, 2 runs (8 atoms): 10 s (40 k-points) and 19 s (160 k-points) on 4 vCPUs (Intel Xeon).", "r²SCAN single point with band energies, 2 runs (8 atoms, 40 k-points): 9 s (bands at 24 k-points) and 21 s (bands at 107 k-points) on 4 vCPUs (Intel Xeon).", "r²SCAN+SOC single point with band energies (8 atoms, 40 k-points, with a search for the band edges over many further k-points): 12 s on 16 vCPUs (Intel Xeon).", "Together these used 7.1 vCPU-minutes."]}}